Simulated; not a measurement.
{"formula": "Y2O2(CN2)", "space_group": "P6_3/mmc", "property": "surface energy and band edges", "of": {"face": "(0 0 0 1)", "termination": "O, with Y at 0.61 Å beneath it as cut"}, "method": {"name": "r²SCAN on a slab, with HSE06 for the band edges that are marked so", "program": "dft", "known_error": "In our tests on ten faces, ionisation energies were on average 0.4 eV off in HSE06 and 0.8 in r²SCAN, and up to 1.1 and 1.7 too low (MgO), and seven faces' affinities 0.3 and 0.4 eV off on average, and up to 0.9 and 1.2; the surface energy is untested."}, "notes": ["The band edges are the crystal's own, and leave out the face's states in the gap.", "The cut breaks 16.8 Y–O (2.30 Å) bonds per nm², for the two new faces together.", "The slab is bare and stoichiometric. A learned potential (PET-OMat) chose its cut and starting positions, from which r²SCAN relaxed it, with its middle held. A reconstruction may have been missed.", "The remaining notes are on the crystal's structure and ground state.", "The gap in r²SCAN is typically 20 to 30% too narrow, by our tests."], "structure": {"cell": {"a": 3.707, "c": 16.368}, "sites": [["Y", "4f", "1/3", "2/3", 0.0887], ["C", "2b", 0, 0, 0.25], ["O", "4f", "1/3", "2/3", 0.5516], ["N", "4e", 0, 0, 0.175]], "relaxed_in": "r²SCAN", "starting_structure": "a calculated one from the Materials Project", "slab": {"atoms": 28, "thickness_A": 32.7, "surface_cell": {"a": 3.71, "b": 3.71, "gamma": 120.0}}}, "values": {"surface_energy_J_per_m2": 1.01, "ionisation_energy_eV": 6.2, "electron_affinity_eV": 1.85, "ionisation_energy_hse06_eV": 6.76, "electron_affinity_hse06_eV": 1.58, "gap_at_face_eV": 4.19, "empty_surface_states_below_conduction_bottom_eV": 0.16, "tensile_surface_stress_averaged_over_directions_N_per_m": 4.6, "outer_atoms_move_out_from_slab_middle_A": {"O": 0.04}}, "ground_state": {"method": "r²SCAN", "program": "dft", "energy_above_hull_meV_per_atom": 0, "magnetic_order": "none"}, "run_times": {"this_property": ["The learned potential PET-OMat, first guess at the structure, which DFT may not use (14 atoms): 10 s on 4 vCPUs (AMD EPYC).", "The learned potential PET-OMat, screening and relaxations of candidate slabs, 3 runs (at most 128 atoms): from 44 s (1 face) to 16 min (14 faces) on 16 vCPUs (AMD EPYC), summing to 24 min.", "r²SCAN relaxation in a fixed cell (56 atoms, 5 k-points, cell with vacuum, 6 steps): 22 s on 16 vCPUs (AMD EPYC).", "r²SCAN relaxation in a fixed cell (14 atoms, 25 k-points, cell with vacuum, 6 steps): 5 s on 4 vCPUs (Intel Xeon 6975P-C).", "r²SCAN single point (56 atoms, 12 k-points, cell with vacuum): 24 s on 16 vCPUs (AMD EPYC).", "r²SCAN single point, 3 runs (14 atoms): from 5 s (36 k-points, cell with vacuum) to 12 s (96 k-points) on 4 vCPUs (Intel Xeon), summing to 27 s.", "r²SCAN relaxation in a fixed cell, 4 runs (cell with vacuum): from 7 s (28 atoms, 25 k-points, 2 steps) to 31 s (84 atoms, 5 k-points, 7 steps) on 16 vCPUs (AMD EPYC), summing to 87 s.", "r²SCAN single point, 3 runs (12 k-points, cell with vacuum): from 28 s to 42 s (both of those: 84 atoms) on 16 vCPUs (AMD EPYC), summing to 1.7 min.", "r²SCAN single point, 5 runs: from 4 s (14 atoms, 16 k-points, cell with vacuum) to 27 s (56 atoms, 4 k-points, cell with vacuum) on 4 vCPUs (AMD EPYC), summing to 81 s.", "r²SCAN single point with band energies, 3 runs (cell with vacuum): from 10 s (28 atoms, 36 k-points, bands at 16 k-points) to 1.7 min (84 atoms, 12 k-points, bands at 24 k-points) on 16 vCPUs (AMD EPYC), summing to 2.6 min.", "r²SCAN single point with band energies, 2 runs (14 atoms, bands at 1 k-point): 7 s (50 k-points) and 8 s (72 k-points) on 4 vCPUs (AMD EPYC).", "HSE06 single point with band energies (14 atoms, 50 k-points, bands at 2 k-points): 15 s on 16 vCPUs (AMD EPYC).", "HSE06 single point, 3 runs (cell with vacuum): from 9 s (14 atoms, 16 k-points) to 67 s (56 atoms, 4 k-points) on 16 vCPUs (AMD EPYC), summing to 2.1 min.", "Together these used 9.0 vCPU-hours.", "These runs were for 3 cuts of its faces together."]}}